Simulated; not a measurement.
{"formula": "Ca3Ir4Si4", "space_group": "I-43m", "property": "Bader charges", "method": {"name": "r²SCAN, with Bader's analysis of the density", "program": "our DFT code", "known_error": "In our tests on over 100 crystals, our DFT code's and VASP's mean charges of an element differed by 0.01 e in the median, and by about 0.3 e at most, in perchlorates, where our DFT code's match a calculation with all the electrons."}, "notes": ["A Bader charge is not an oxidation state: in a salt it's usually smaller, and in an alloy it also counts how the atoms share the space.", "Our own script averages the atoms' charges, and gives any maximum of the density on a bond between two like atoms of a non-metal or metalloid to those atoms.", "Electrons between the atoms, as in an electride, count as an atom's unless the density has a maximum there.", "The values leave out spin–orbit coupling."], "structure": {"cell": {"a": 7.421}, "sites": [["Ca", "6b", 0, 0.5, 0.5], ["Ir", "8c", 0.139, 0.139, 0.139], ["Si", "8c", 0.3167, 0.3167, 0.3167]], "relaxed_in": "r²SCAN", "starting_structure": "a measured one from the Crystallography Open Database"}, "values": {"mean_charges_e": {"Ca": 1.42, "Ir": -2.01, "Si": 0.94}, "mean_basin_volumes_Å3": {"Ca": 13.6, "Ir": 27.1, "Si": 13.8}}, "ground_state": {"method": "r²SCAN", "program": "our DFT code", "energy_above_hull_meV_per_atom": 0, "magnetic_order": "none"}, "run_times": {"this_property": ["Our DFT code, r²SCAN single point with Bader charges (11 atoms, 8×8×8 k-mesh): 18 s on 4 vCPUs (AMD EPYC)."]}}